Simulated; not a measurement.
{"material": "amorphous Ga₀.₉Dy₀.₁O₁.₅ on SiGe₃", "family": "amorphous insulators on silicon, germanium and other cubic channels", "design": {"channel": "SiGe3", "host": "Ga", "guest": "Dy", "share": 0.1, "nitrogen": 0}, "what": "one periodic stack of amorphous Ga₀.₉Dy₀.₁O₁.₅ and SiGe₃(001), with two interfaces", "formula": "Dy6Ga52Ge64O103Si24", "method": "A stack is periodic, with two abrupt interfaces on SiGe₃(001), and has no native oxide, interlayer, hydrogen or fixed charge. The insulator has just enough extra anions to take the electrons of the faces' cut bonds. The channel is an unstrained, ordered cell of eight atoms, and not a random alloy. The insulator was melted and quenched between the faces by the learned potential PET-MAD, with every mass set to 25 u, under restraints that keep the channel whole, its back bonds free of anions, the anions apart and the film unpolarised. Then r²SCAN relaxed it for up to about eight steps at one k-point, with the channel's inner planes held, and lined up the two sides by the potentials at their atoms. The insulator's edges are medians over 6 cells of the glass alone, which PET-MAD quenched and r²SCAN relaxed. They are from PBE0 with 1/ε∞ of exact exchange, in one snapshot of PET-MAD's zero-point and 300 K vibrations. The channel's edges are HSE06's at r²SCAN's lattice, with the valence edge raised as spin–orbit coupling raises r²SCAN's. The code is our DFT code, but for the channel's lattice and spin–orbit shift and the glass's ε∞, which are VASP's.", "check_against_measurements": {"summary": "This method failed its check, against internal photoemission from one group on 12 channels and photoemission from seven groups on silicon. Between channels, a change in the insulator's conduction edge over the channel's valence edge was 0.68 eV off (root mean square), where 0.5 was allowed and predicting no change gives 0.70. A change of insulator was 0.69 eV off for electrons, against 0.64, and 0.87 for holes, against 0.92. Without silica, both were about twice as far off as predicting no change. Against internal photoemission, the conduction edges of insulators other than silica lay 0.5 eV too low on silicon, on average, and 0.5 eV too high on germanium. Barriers for holes were 0.7 eV too high on average, and Al₂O₃'s and HfO₂'s on silicon 0.9 to 2.3 eV too high. Nine of the alloy channels weren't compared, SiGe among them. The channel's gap, which the barrier for electrons subtracts, is unchecked, as are the density, the permittivity and the bonds.", "properties": {}}, "known_limit": "Where our DFT code holds a lanthanide's 4f shell in the core, it uses pslibrary's PAW files with an added f projector. That projector was set by agreement with VASP, so a repeat in VASP isn't wholly independent.", "caveats": ["The potential feels no long-range field, and it sets where the ions near the interface end up, and so the interface's dipole. Melting eight pairs again in r²SCAN moved their mean barriers by up to 0.7 eV, and the standard errors leave that out.", "A stack has a gap if r²SCAN gives it over 0.3 eV at its one k-point. The others are averaged in, and the mean is unsound if they are the majority.", "The learned potential treated Dy as Y. DFT has Dy with its 4f shell in the core, so the edges leave out any 4f levels.", "By our own rule, a cell is partly crystallised if its cations' strongest Bragg peak is over half a perfect crystal's. Glassy ones have 0.15 to 0.4 of it, and some lie between.", "The hybrid's gaps of these glasses can miss those of real films by about 2 eV either way. Silica's is 9.9 eV against a measured 8.9 (Afanas'ev and Stesmans, 2000)."], "this_stack": {"electron_barrier_ev": 0.356, "hole_barrier_ev": 3.712, "r2scan_gap_at_one_k_point_ev": 1.05}, "mean_of_all_stacks": {"electron_barrier_ev": 0.419, "hole_barrier_ev": 3.65, "percent_with_a_gap": 100.0}, "partly_crystallised": false, "strongest_bragg_peak_of_the_cations": 0.217, "mean_atom_of_the_channel_faces": {"bonds_to_insulator_anions": 2.062, "bonds_to_insulator_cations": 0.0, "bonds_along_the_face": 0.0, "share_with_under_four_bonds": 0.0}, "largest_force_left_ev_angstrom": 0.066, "quench_ps": 14.4, "structure_from_learned_potential": {"lattice_angstrom": [[11.229, 0.0, 0.0], [0.0, 11.229, 0.0], [0.0, 0.0, 32.515]], "sites_fractional": [["Ge", 0.0215, 0.0276, 0.4365], ["Ge", 0.23, 0.2438, 0.4281], ["Ge", 0.0148, 0.5266, 0.4161], ["Ge", 0.2304, 0.7373, 0.4334], ["Ge", 0.5051, 0.0137, 0.4319], ["Ge", 0.7319, 0.2178, 0.4365], ["Ge", 0.5452, 0.4943, 0.4341], ["Ge", 0.728, 0.7298, 0.4275], ["Ge", 0.369, 0.1255, 0.3878], ["Ge", 0.3791, 0.6097, 0.3954], ["Ge", 0.8722, 0.1155, 0.39], ["Ge", 0.8637, 0.6311, 0.3805], ["Si", 0.1274, 0.3766, 0.3822], ["Si", 0.1282, 0.8847, 0.3912], ["Si", 0.642, 0.3652, 0.387], ["Si", 0.6192, 0.8754, 0.3882], ["Si", 0.2491, 0.9986, 0.3459], ["Si", 0.2551, 0.5007, 0.3456], ["Si", 0.7473, 0.9952, 0.3464], ["Si", 0.7485, 0.4943, 0.3431], ["Ge", 0.9944, 0.2474, 0.3458], ["Ge", 0.004, 0.7604, 0.3458], ["Ge", 0.5021, 0.2512, 0.3465], ["Ge", 0.4944, 0.7462, 0.3482], ["Ge", 0.1264, 0.1236, 0.3022], ["Ge", 0.3736, 0.3764, 0.3022], ["Ge", 0.1264, 0.6236, 0.3022], ["Ge", 0.3736, 0.8764, 0.3022], ["Ge", 0.6264, 0.1236, 0.3022], ["Ge", 0.8736, 0.3764, 0.3022], ["Ge", 0.6264, 0.6236, 0.3022], ["Ge", 0.8736, 0.8764, 0.3022], ["Ge", 0.0014, 0.9986, 0.2581], ["Ge", 0.2486, 0.2514, 0.2581], ["Ge", 0.0014, 0.4986, 0.2581], ["Ge", 0.2486, 0.7514, 0.2581], ["Ge", 0.5014, 0.9986, 0.2581], ["Ge", 0.7486, 0.2514, 0.2581], ["Ge", 0.5014, 0.4986, 0.2581], ["Ge", 0.7486, 0.7514, 0.2581], ["Ge", 0.3736, 0.1236, 0.2149], ["Ge", 0.3736, 0.6236, 0.2149], ["Ge", 0.8736, 0.1236, 0.2149], ["Ge", 0.8736, 0.6236, 0.2149], ["Si", 0.1264, 0.3764, 0.2149], ["Si", 0.1264, 0.8764, 0.2149], ["Si", 0.6264, 0.3764, 0.2149], ["Si", 0.6264, 0.8764, 0.2149], ["Si", 0.2486, 0.9986, 0.1727], ["Si", 0.2486, 0.4986, 0.1727], ["Si", 0.7486, 0.9986, 0.1727], ["Si", 0.7486, 0.4986, 0.1727], ["Ge", 0.0014, 0.2514, 0.1727], ["Ge", 0.0014, 0.7514, 0.1727], ["Ge", 0.5014, 0.2514, 0.1727], ["Ge", 0.5014, 0.7514, 0.1727], ["Ge", 0.1264, 0.1236, 0.1295], ["Ge", 0.3736, 0.3764, 0.1295], ["Ge", 0.1264, 0.6236, 0.1295], ["Ge", 0.3736, 0.8764, 0.1295], ["Ge", 0.6264, 0.1236, 0.1295], ["Ge", 0.8736, 0.3764, 0.1295], ["Ge", 0.6264, 0.6236, 0.1295], ["Ge", 0.8736, 0.8764, 0.1295], ["Ge", 0.0065, 0.9991, 0.0839], ["Ge", 0.2505, 0.2514, 0.0841], ["Ge", 0.0003, 0.503, 0.0864], ["Ge", 0.2515, 0.7514, 0.0838], ["Ge", 0.5016, 0.0018, 0.0823], ["Ge", 0.7478, 0.2523, 0.0815], ["Ge", 0.5082, 0.4997, 0.0822], ["Ge", 0.7489, 0.7488, 0.0852], ["Ge", 0.3642, 0.1188, 0.0371], ["Ge", 0.3839, 0.6304, 0.0398], ["Ge", 0.8799, 0.1244, 0.04], ["Ge", 0.8697, 0.6172, 0.0419], ["Si", 0.1344, 0.3937, 0.0446], ["Si", 0.1451, 0.8886, 0.0392], ["Si", 0.6377, 0.3876, 0.0337], ["Si", 0.6389, 0.8792, 0.0412], ["Si", 0.2926, 0.9598, 0.9819], ["Si", 0.2671, 0.5009, 0.9982], ["Si", 0.7802, 0.9784, 0.9979], ["Si", 0.7992, 0.4734, 0.99], ["Ge", 0.0079, 0.2687, 0.0039], ["Ge", 0.986, 0.7711, 0.007], ["Ge", 0.4733, 0.2806, 0.9987], ["Ge", 0.5073, 0.7655, 0.9961], ["Ga", 0.5762, 0.0477, 0.5212], ["O", 0.8001, 0.2182, 0.6085], ["Ga", 0.7294, 0.283, 0.728], ["Ga", 0.6258, 0.7224, 0.9027], ["O", 0.6118, 0.6267, 0.8569], ["Dy", 0.3915, 0.8507, 0.8017], ["O", 0.2606, 0.2806, 0.6733], ["O", 0.1025, 0.3816, 0.7343], ["Ga", 0.8638, 0.1041, 0.5133], ["Ga", 0.222, 0.1536, 0.8105], ["O", 0.7958, 0.6703, 0.7961], ["Ga", 0.3943, 0.3696, 0.656], ["Ga", 0.2629, 0.5908, 0.7905], ["O", 0.5566, 0.1992, 0.5446], ["Dy", 0.9446, 0.0482, 0.7311], ["O", 0.0168, 0.0569, 0.7983], ["O", 0.4881, 0.821, 0.6408], ["O", 0.3338, 0.8428, 0.7321], ["O", 0.5842, 0.8211, 0.7868], ["O", 0.9747, 0.1609, 0.5524], ["Ga", 0.1733, 0.7713, 0.7233], ["O", 0.4731, 0.2408, 0.9451], ["O", 0.4552, 0.9756, 0.4841], ["O", 0.9989, 0.3992, 0.8932], ["Ga", 0.3513, 0.8909, 0.5258], ["O", 0.2058, 0.606, 0.7361], ["Dy", 0.836, 0.8138, 0.5308], ["O", 0.2568, 0.7859, 0.4876], ["Ga", 0.7681, 0.1869, 0.8135], ["Dy", 0.5402, 0.1094, 0.6867], ["O", 0.994, 0.8193, 0.8159], ["O", 0.0614, 0.3188, 0.6197], ["O", 0.9621, 0.9181, 0.572], ["O", 0.6042, 0.9218, 0.7055], ["Ga", 0.6263, 0.2295, 0.5993], ["O", 0.7857, 0.4395, 0.8471], ["O", 0.1297, 0.1387, 0.4504], ["O", 0.6386, 0.2857, 0.8102], ["O", 0.7911, 0.5424, 0.9466], ["O", 0.5071, 0.6617, 0.702], ["Ga", 0.1188, 0.4071, 0.8572], ["Ga", 0.1106, 0.9159, 0.7921], ["Ga", 0.8492, 0.1288, 0.6529], ["Ga", 0.0017, 0.3263, 0.7753], ["O", 0.1182, 0.9334, 0.733], ["O", 0.2551, 0.9948, 0.7962], ["O", 0.0933, 0.2254, 0.9619], ["O", 0.6308, 0.8857, 0.8843], ["Ga", 0.5263, 0.17, 0.7859], ["Ga", 0.2998, 0.0258, 0.7351], ["O", 0.5326, 0.7014, 0.9474], ["Ga", 0.078, 0.0352, 0.5702], ["Ga", 0.6266, 0.4422, 0.8318], ["Ga", 0.1261, 0.2032, 0.6534], ["O", 0.3174, 0.7112, 0.5626], ["Ga", 0.991, 0.0738, 0.8558], ["O", 0.4145, 0.6534, 0.7843], ["O", 0.9665, 0.4888, 0.7845], ["O", 0.8904, 0.9717, 0.6605], ["O", 0.8847, 0.8809, 0.988], ["Ga", 0.0751, 0.6564, 0.6465], ["O", 0.858, 0.4585, 0.6124], ["O", 0.7172, 0.5999, 0.6475], ["O", 0.7817, 0.7614, 0.9167], ["O", 0.7957, 0.6262, 0.555], ["O", 0.2154, 0.8639, 0.9526], ["O", 0.0154, 0.7014, 0.9555], ["Ga", 0.9437, 0.5824, 0.5789], ["Dy", 0.2597, 0.2447, 0.9343], ["Ga", 0.4715, 0.8287, 0.7017], ["O", 0.1476, 0.0649, 0.622], ["Ga", 0.899, 0.7744, 0.7718], ["Ga", 0.8523, 0.3364, 0.8895], ["O", 0.8977, 0.3708, 0.9844], ["O", 0.0074, 0.7133, 0.7357], ["O", 0.0195, 0.6718, 0.5285], ["O", 0.7297, 0.8399, 0.5953], ["O", 0.6123, 0.1164, 0.4534], ["Ga", 0.1753, 0.4168, 0.5967], ["O", 0.4906, 0.9348, 0.558], ["O", 0.803, 0.7899, 0.4679], ["O", 0.791, 0.4188, 0.7106], ["O", 0.6235, 0.6256, 0.4484], ["Ga", 0.8785, 0.8658, 0.6196], ["O", 0.9726, 0.4315, 0.5486], ["O", 0.5094, 0.3933, 0.8683], ["Ga", 0.7052, 0.5366, 0.591], ["O", 0.4236, 0.8995, 0.9847], ["O", 0.3546, 0.0194, 0.6788], ["Ga", 0.841, 0.5003, 0.6673], ["O", 0.7494, 0.1418, 0.6978], ["O", 0.2962, 0.053, 0.9414], ["Ga", 0.0244, 0.5117, 0.504], ["Ga", 0.8773, 0.5567, 0.8263], ["Ga", 0.5565, 0.3626, 0.5274], ["O", 0.8755, 0.1977, 0.8551], ["O", 0.6037, 0.5212, 0.7803], ["O", 0.9984, 0.5451, 0.6797], ["O", 0.6076, 0.0702, 0.6225], ["O", 0.1754, 0.781, 0.8859], ["O", 0.1615, 0.5562, 0.8347], ["Ga", 0.2837, 0.3899, 0.514], ["Ga", 0.6654, 0.9368, 0.7582], ["O", 0.7342, 0.004, 0.5256], ["Ga", 0.5711, 0.6685, 0.6495], ["Dy", 0.2769, 0.9162, 0.6283], ["O", 0.523, 0.2791, 0.6428], ["Ga", 0.515, 0.9959, 0.8853], ["O", 0.5685, 0.2477, 0.7352], ["Ga", 0.0931, 0.71, 0.844], ["O", 0.9606, 0.9934, 0.485], ["Ga", 0.0473, 0.5452, 0.7348], ["O", 0.9423, 0.7142, 0.6202], ["O", 0.9894, 0.177, 0.6828], ["O", 0.1576, 0.0767, 0.8687], ["Ga", 0.2639, 0.3378, 0.7328], ["Ga", 0.9292, 0.3078, 0.5842], ["O", 0.7252, 0.3113, 0.921], ["Ga", 0.591, 0.917, 0.6045], ["O", 0.7269, 0.0136, 0.9535], ["O", 0.6724, 0.069, 0.7917], ["O", 0.8641, 0.2336, 0.7663], ["O", 0.9568, 0.6324, 0.8688], ["O", 0.3285, 0.4283, 0.7873], ["O", 0.6507, 0.3881, 0.5726], ["O", 0.2081, 0.764, 0.8009], ["O", 0.1112, 0.57, 0.5985], ["O", 0.3846, 0.2024, 0.8188], ["O", 0.2385, 0.1797, 0.7502], ["O", 0.327, 0.4748, 0.6182], ["Ga", 0.5807, 0.2699, 0.9035], ["O", 0.3803, 0.9224, 0.8693], ["O", 0.5457, 0.6079, 0.5973], ["Ga", 0.3757, 0.3572, 0.8373], ["O", 0.1034, 0.643, 0.4397], ["O", 0.4592, 0.0356, 0.7583], ["O", 0.8068, 0.2322, 0.4834], ["O", 0.9494, 0.4605, 0.4592], ["O", 0.2281, 0.5709, 0.9564], ["O", 0.1805, 0.7701, 0.664], ["O", 0.2273, 0.9495, 0.5581], ["O", 0.2612, 0.3517, 0.878], ["O", 0.4235, 0.4642, 0.5339], ["O", 0.1913, 0.5268, 0.5068], ["Ga", 0.4705, 0.5428, 0.7446], ["Ga", 0.2341, 0.9466, 0.8971], ["Ga", 0.8934, 0.6464, 0.9214], ["O", 0.825, 0.9041, 0.7511], ["Ga", 0.6294, 0.6745, 0.8032], ["Ga", 0.3995, 0.571, 0.5773], ["O", 0.5769, 0.3889, 0.4733], ["O", 0.3402, 0.3799, 0.9831], ["O", 0.3952, 0.4311, 0.7104], ["O", 0.9223, 0.9629, 0.8868], ["Ga", 0.7835, 0.9266, 0.9093], ["O", 0.3137, 0.3167, 0.4657], ["Ga", 0.1727, 0.7119, 0.9378], ["O", 0.575, 0.1342, 0.8731], ["O", 0.2219, 0.3146, 0.557], ["O", 0.1078, 0.2831, 0.8169], ["Ga", 0.1864, 0.6819, 0.5292]]}, "structure_after_r2scan": {"lattice_angstrom": [[11.229, 0.0, 0.0], [0.0, 11.229, 0.0], [0.0, 0.0, 32.515]], "sites_fractional": [["Ge", 0.0186, 0.0255, 0.4367], ["Ge", 0.2254, 0.2421, 0.429], ["Ge", 0.0121, 0.5253, 0.4184], ["Ge", 0.2262, 0.7325, 0.4347], ["Ge", 0.5002, 0.0164, 0.4295], ["Ge", 0.7274, 0.2179, 0.4374], ["Ge", 0.542, 0.4988, 0.4351], ["Ge", 0.7244, 0.7303, 0.4285], ["Ge", 0.3649, 0.1297, 0.3871], ["Ge", 0.3753, 0.6085, 0.3964], ["Ge", 0.8685, 0.1153, 0.3911], ["Ge", 0.8624, 0.6306, 0.3824], ["Si", 0.1249, 0.3779, 0.3839], ["Si", 0.1273, 0.8831, 0.3926], ["Si", 0.6389, 0.3686, 0.3889], ["Si", 0.6176, 0.8749, 0.3888], ["Si", 0.2477, 0.9973, 0.3459], ["Si", 0.2529, 0.4991, 0.3457], ["Si", 0.7462, 0.9947, 0.3463], ["Si", 0.7489, 0.4941, 0.3434], ["Ge", 0.9937, 0.2474, 0.3462], ["Ge", 0.0032, 0.7586, 0.3461], ["Ge", 0.5031, 0.2528, 0.3462], ["Ge", 0.4931, 0.7449, 0.3482], ["Ge", 0.1264, 0.1236, 0.3022], ["Ge", 0.3736, 0.3764, 0.3022], ["Ge", 0.1264, 0.6236, 0.3022], ["Ge", 0.3736, 0.8764, 0.3022], ["Ge", 0.6264, 0.1236, 0.3022], ["Ge", 0.8736, 0.3764, 0.3022], ["Ge", 0.6264, 0.6236, 0.3022], ["Ge", 0.8736, 0.8764, 0.3022], ["Ge", 0.0014, 0.9986, 0.2581], ["Ge", 0.2486, 0.2514, 0.2581], ["Ge", 0.0014, 0.4986, 0.2581], ["Ge", 0.2486, 0.7514, 0.2581], ["Ge", 0.5014, 0.9986, 0.2581], ["Ge", 0.7486, 0.2514, 0.2581], ["Ge", 0.5014, 0.4986, 0.2581], ["Ge", 0.7486, 0.7514, 0.2581], ["Ge", 0.3736, 0.1236, 0.2149], ["Ge", 0.3736, 0.6236, 0.2149], ["Ge", 0.8736, 0.1236, 0.2149], ["Ge", 0.8736, 0.6236, 0.2149], ["Si", 0.1264, 0.3764, 0.2149], ["Si", 0.1264, 0.8764, 0.2149], ["Si", 0.6264, 0.3764, 0.2149], ["Si", 0.6264, 0.8764, 0.2149], ["Si", 0.2486, 0.9986, 0.1727], ["Si", 0.2486, 0.4986, 0.1727], ["Si", 0.7486, 0.9986, 0.1727], ["Si", 0.7486, 0.4986, 0.1727], ["Ge", 0.0014, 0.2514, 0.1727], ["Ge", 0.0014, 0.7514, 0.1727], ["Ge", 0.5014, 0.2514, 0.1727], ["Ge", 0.5014, 0.7514, 0.1727], ["Ge", 0.1264, 0.1236, 0.1295], ["Ge", 0.3736, 0.3764, 0.1295], ["Ge", 0.1264, 0.6236, 0.1295], ["Ge", 0.3736, 0.8764, 0.1295], ["Ge", 0.6264, 0.1236, 0.1295], ["Ge", 0.8736, 0.3764, 0.1295], ["Ge", 0.6264, 0.6236, 0.1295], ["Ge", 0.8736, 0.8764, 0.1295], ["Ge", 0.0039, 0.9994, 0.0842], ["Ge", 0.2496, 0.2512, 0.0852], ["Ge", 0.9979, 0.5039, 0.0876], ["Ge", 0.2489, 0.752, 0.0846], ["Ge", 0.4983, 0.0024, 0.0832], ["Ge", 0.7461, 0.2517, 0.0828], ["Ge", 0.5051, 0.5004, 0.0833], ["Ge", 0.7463, 0.7498, 0.0862], ["Ge", 0.3572, 0.1153, 0.0378], ["Ge", 0.3771, 0.6281, 0.0409], ["Ge", 0.874, 0.1221, 0.0406], ["Ge", 0.8632, 0.6143, 0.0436], ["Si", 0.1286, 0.3901, 0.0468], ["Si", 0.1375, 0.8835, 0.0392], ["Si", 0.631, 0.3839, 0.0356], ["Si", 0.6317, 0.8768, 0.0425], ["Si", 0.2792, 0.9501, 0.9839], ["Si", 0.2595, 0.494, 0.0013], ["Si", 0.7732, 0.9733, 0.0002], ["Si", 0.7896, 0.4694, 0.9937], ["Ge", 0.0017, 0.2679, 0.0067], ["Ge", 0.9779, 0.7653, 0.0088], ["Ge", 0.467, 0.2748, 0.0021], ["Ge", 0.4973, 0.7655, 0.9983], ["Ga", 0.5704, 0.0471, 0.5174], ["O", 0.7821, 0.2084, 0.6102], ["Ga", 0.7073, 0.2677, 0.7285], ["Ga", 0.6094, 0.7141, 0.9052], ["O", 0.5911, 0.6189, 0.8599], ["Dy", 0.3702, 0.832, 0.8033], ["O", 0.247, 0.2582, 0.6762], ["O", 0.0833, 0.3642, 0.7361], ["Ga", 0.8551, 0.0965, 0.5127], ["Ga", 0.2029, 0.1344, 0.8124], ["O", 0.7767, 0.6531, 0.7981], ["Ga", 0.376, 0.3542, 0.6586], ["Ga", 0.2397, 0.5718, 0.7927], ["O", 0.5431, 0.1925, 0.5443], ["Dy", 0.9225, 0.0307, 0.7316], ["O", 0.9926, 0.0391, 0.7989], ["O", 0.4711, 0.8126, 0.6387], ["O", 0.3103, 0.824, 0.7356], ["O", 0.5633, 0.805, 0.7893], ["O", 0.9591, 0.15, 0.5549], ["Ga", 0.1531, 0.7547, 0.7247], ["O", 0.4629, 0.231, 0.9486], ["O", 0.4423, 0.9803, 0.4815], ["O", 0.9764, 0.385, 0.8929], ["Ga", 0.34, 0.9027, 0.5211], ["O", 0.1844, 0.589, 0.7382], ["Dy", 0.8249, 0.8022, 0.5327], ["O", 0.2559, 0.7768, 0.4906], ["Ga", 0.7483, 0.1672, 0.8132], ["Dy", 0.5212, 0.0939, 0.6862], ["O", 0.972, 0.8039, 0.8179], ["O", 0.045, 0.3016, 0.6217], ["O", 0.9526, 0.9051, 0.5743], ["O", 0.5819, 0.908, 0.7064], ["Ga", 0.6081, 0.2198, 0.5997], ["O", 0.7618, 0.4256, 0.8482], ["O", 0.1244, 0.138, 0.4514], ["O", 0.6202, 0.2681, 0.8091], ["O", 0.7759, 0.5341, 0.9497], ["O", 0.4814, 0.6582, 0.7021], ["Ga", 0.1001, 0.3882, 0.8587], ["Ga", 0.0884, 0.899, 0.7936], ["Ga", 0.8312, 0.1162, 0.6535], ["Ga", 0.9827, 0.3077, 0.7768], ["O", 0.0955, 0.9168, 0.7346], ["O", 0.2332, 0.9761, 0.7976], ["O", 0.086, 0.2252, 0.9643], ["O", 0.6143, 0.8779, 0.8874], ["Ga", 0.5044, 0.1518, 0.7861], ["Ga", 0.2766, 0.0056, 0.7367], ["O", 0.5152, 0.6972, 0.9498], ["Ga", 0.065, 0.0258, 0.5704], ["Ga", 0.6059, 0.4223, 0.8302], ["Ga", 0.1113, 0.184, 0.6542], ["O", 0.287, 0.6964, 0.5726], ["Ga", 0.9711, 0.0586, 0.8562], ["O", 0.3903, 0.635, 0.7865], ["O", 0.9476, 0.4702, 0.7869], ["O", 0.8677, 0.958, 0.6623], ["O", 0.8788, 0.8773, 0.9903], ["Ga", 0.0538, 0.6405, 0.6492], ["O", 0.8384, 0.4472, 0.6145], ["O", 0.6971, 0.5905, 0.6501], ["O", 0.7645, 0.7532, 0.9209], ["O", 0.7782, 0.6166, 0.5575], ["O", 0.2161, 0.8441, 0.9539], ["O", 0.0022, 0.6922, 0.9574], ["Ga", 0.9258, 0.5707, 0.5809], ["Dy", 0.2544, 0.2372, 0.9387], ["Ga", 0.4391, 0.8306, 0.6993], ["O", 0.1374, 0.046, 0.6228], ["Ga", 0.8773, 0.7591, 0.7736], ["Ga", 0.8314, 0.3208, 0.8893], ["O", 0.8893, 0.3685, 0.9879], ["O", 0.9882, 0.6969, 0.7389], ["O", 0.0063, 0.6625, 0.5319], ["O", 0.7142, 0.8324, 0.5954], ["O", 0.6052, 0.1151, 0.455], ["Ga", 0.1566, 0.402, 0.5983], ["O", 0.4793, 0.9286, 0.5544], ["O", 0.8, 0.7859, 0.4698], ["O", 0.766, 0.4057, 0.7122], ["O", 0.6162, 0.6311, 0.4505], ["Ga", 0.8624, 0.8545, 0.6206], ["O", 0.955, 0.4207, 0.5504], ["O", 0.491, 0.3777, 0.8682], ["Ga", 0.6863, 0.5269, 0.5931], ["O", 0.4152, 0.9008, 0.9877], ["O", 0.3413, 0.9818, 0.6798], ["Ga", 0.8185, 0.4884, 0.6693], ["O", 0.7296, 0.128, 0.6982], ["O", 0.2731, 0.042, 0.9427], ["Ga", 0.0131, 0.503, 0.5067], ["Ga", 0.8588, 0.5403, 0.8285], ["Ga", 0.5421, 0.357, 0.5281], ["O", 0.853, 0.1808, 0.8554], ["O", 0.5807, 0.5103, 0.7813], ["O", 0.9746, 0.5315, 0.6827], ["O", 0.5884, 0.0598, 0.6224], ["O", 0.1522, 0.7686, 0.8881], ["O", 0.1416, 0.5398, 0.8381], ["Ga", 0.2703, 0.38, 0.5161], ["Ga", 0.642, 0.918, 0.7588], ["O", 0.7254, 0.9969, 0.5258], ["Ga", 0.5523, 0.6629, 0.6508], ["Dy", 0.259, 0.8857, 0.6239], ["O", 0.5058, 0.2658, 0.6445], ["Ga", 0.495, 0.9832, 0.8862], ["O", 0.5468, 0.2282, 0.7354], ["Ga", 0.0722, 0.695, 0.8463], ["O", 0.9591, 0.9917, 0.486], ["Ga", 0.0265, 0.5281, 0.737], ["O", 0.9231, 0.7023, 0.6229], ["O", 0.9735, 0.158, 0.6834], ["O", 0.1376, 0.0573, 0.8682], ["Ga", 0.2451, 0.3209, 0.7355], ["Ga", 0.9121, 0.2969, 0.586], ["O", 0.7087, 0.2984, 0.9227], ["Ga", 0.5735, 0.909, 0.6017], ["O", 0.7172, 0.0078, 0.956], ["O", 0.6495, 0.0502, 0.7929], ["O", 0.8443, 0.2167, 0.7666], ["O", 0.9348, 0.6199, 0.871], ["O", 0.2987, 0.4072, 0.79], ["O", 0.6323, 0.3791, 0.5748], ["O", 0.1862, 0.7461, 0.8037], ["O", 0.0876, 0.5511, 0.603], ["O", 0.3652, 0.1844, 0.8202], ["O", 0.2186, 0.1611, 0.7519], ["O", 0.3062, 0.4584, 0.6216], ["Ga", 0.564, 0.2584, 0.9053], ["O", 0.3615, 0.9075, 0.8707], ["O", 0.5252, 0.5947, 0.6001], ["Ga", 0.3548, 0.3388, 0.8389], ["O", 0.0994, 0.6408, 0.4439], ["O", 0.4355, 0.0179, 0.7594], ["O", 0.7956, 0.2284, 0.486], ["O", 0.9457, 0.454, 0.4607], ["O", 0.2144, 0.5578, 0.9591], ["O", 0.1616, 0.7536, 0.6656], ["O", 0.2152, 0.943, 0.5562], ["O", 0.2421, 0.3334, 0.8803], ["O", 0.4071, 0.4539, 0.5378], ["O", 0.179, 0.5186, 0.5116], ["Ga", 0.4503, 0.5395, 0.7436], ["Ga", 0.216, 0.932, 0.8988], ["Ga", 0.8768, 0.6383, 0.9242], ["O", 0.8023, 0.8868, 0.752], ["Ga", 0.6115, 0.6602, 0.8062], ["Ga", 0.3773, 0.5578, 0.5814], ["O", 0.568, 0.3952, 0.4754], ["O", 0.3357, 0.3749, 0.9866], ["O", 0.376, 0.4183, 0.7129], ["O", 0.9059, 0.9513, 0.8893], ["Ga", 0.7668, 0.9175, 0.9119], ["O", 0.3077, 0.3069, 0.4689], ["Ga", 0.1601, 0.6981, 0.9397], ["O", 0.5517, 0.1234, 0.8751], ["O", 0.2058, 0.3025, 0.5585], ["O", 0.0866, 0.2628, 0.8189], ["Ga", 0.175, 0.6768, 0.5311]]}, "definitions": "The barrier for holes is the channel's valence edge less the insulator's, and that for electrons is the insulator's conduction edge less the channel's. By our own rule, the glass's valence edge passes over one filled level for every 20 anions, which in oxides usually puts it 0.2 to 0.7 eV under the highest, and with nitrogen can put it further. Its conduction edge passes over up to as many empty levels that are spread over fewer than ten atoms.", "run_times": ["r²SCAN and HSE06 on the channel's crystal in our DFT code (8 atoms): 227 s on 16 vCPUs (AMD EPYC).", "melt, quench and vibrations of the glass with PET-MAD, 6 runs (120 atoms): 1,575 to 2,671 s each on 4 vCPUs (AMD EPYC, Intel Xeon).", "r²SCAN relaxation of the glass in our DFT code, 6 runs (120 atoms): 193 to 624 s each on 16 vCPUs (AMD EPYC, Intel Xeon).", "levels of the glass in our DFT code, once with HSE06 and twice with dielectric-dependent PBE0, 6 runs (120 atoms): 369 to 720 s each on 16 vCPUs (AMD EPYC).", "melt and quench of the insulator on the channel with PET-MAD, 10 runs (249 atoms): 960 to 1,653 s each on 16 vCPUs (AMD EPYC, Intel Xeon).", "r²SCAN relaxation of the stack in our DFT code, 10 runs (249 atoms): 240 to 558 s each on 16 vCPUs (AMD EPYC, Intel Xeon)."]}